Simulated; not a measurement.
{"formula": "CsKAgI3", "space_group": "P2_1/m", "property": "Bader charges", "method": {"name": "r²SCAN+rVV10, with Bader's analysis of the density", "program": "our DFT code", "known_error": "In our tests on over 100 crystals, our DFT code's and VASP's mean charges of an element differed by 0.01 e in the median, and by about 0.3 e at most, in perchlorates, where our DFT code's match a calculation with all the electrons."}, "notes": ["Sites are numbered by element in the order of the structure's list, and are given only where an element's atoms differ by 0.05 e or more.", "A Bader charge is not an oxidation state: in a salt it's usually smaller, and in an alloy it also counts how the atoms share the space.", "Our own script averages the atoms' charges, and gives any maximum of the density on a bond between two like atoms of a non-metal or metalloid to those atoms.", "The values leave out spin–orbit coupling.", "The remaining notes are on the crystal's structure and ground state.", "r²SCAN+rVV10 puts Cu's and Ag's filled d levels too high, so such a compound's gap is typically 1 to 2 eV too narrow, and can close.", "With spin–orbit coupling a gap in r²SCAN+rVV10 is usually too narrow, so it needn't be nearer the real one than the gap without."], "structure": {"cell": {"a": 10.59, "b": 4.786, "c": 10.705, "beta": 105.21}, "sites": [["Cs", "2e", 0.1989, 0.25, 0.2382], ["K", "2e", 0.6637, 0.25, 0.1346], ["Ag", "2e", 0.072, 0.25, 0.5882], ["I", "2e", 0.0954, 0.25, 0.8587], ["I", "2e", 0.543, 0.25, 0.8035], ["I", "2e", 0.795, 0.25, 0.4701]], "relaxed_in": "r²SCAN+rVV10", "starting_structure": "a calculated one from the Alexandria database"}, "values": {"mean_charges_e": {"Cs": 0.82, "K": 0.82, "Ag": 0.31, "I": -0.65}, "charges_of_unlike_sites_e": {"I1": -0.67, "I2": -0.81, "I3": -0.46}, "mean_basin_volumes_Å3": {"Cs": 39.9, "K": 22.2, "Ag": 23.7, "I": 54.6}}, "ground_state": {"method": "r²SCAN+rVV10", "program": "our DFT code", "energy_above_hull_meV_per_atom": 27, "magnetic_order": "none"}, "notes_on_the_results": {"notes": ["The basins leave out 5% of the cell, where the density is under 0.001 electrons per bohr³."]}, "run_times": {"this_property": ["Our DFT code, r²SCAN+rVV10 single point with Bader charges (12 atoms, 72 k-points): 25 s on 16 vCPUs (Intel Xeon)."]}}